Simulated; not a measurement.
{"formula": "C13H9CdNO4", "space_group": "C2/c", "property": "orbital make-up of the electronic states", "method": {"name": "r²SCAN+rVV10, with Löwdin's projections of the states", "program": "our DFT code", "known_error": "In our tests on 61 crystals, our DFT code and VASP agreed within 0.05 eV on a centre and 1 point on a share nine times in ten, but another choice of orbitals often changes a share by 10 to 60% of itself, and typically moves a centre by 0.1 eV, or by 0.3 for an early metal's d and 0.7 for a metal's p."}, "notes": ["Our DFT code projects the states on free atoms' orbitals, made orthogonal by Löwdin's method, and our own script averages over energy, so counts and shares are approximate.", "A shell's centre is the mean energy of the middle 80% of its filled states, over all its element's atoms, and its marks are the means around their 10% and 90% points. Its count includes its share of the bonds, so a formally empty shell has one too.", "What a shell has below the lowest energy that is counted, as in the 2s bands of N, O and F, is left out, so its count can be short.", "In our tests against measurement (in arXiv:1505.05245 and arXiv:2007.11150), r²SCAN put the d states of Zn and Cd 1.6 to 3.2 eV too high.", "Energies are from the valence-band top, and states are counted down to −12 eV, or −17 for Cd 4d. A shell may have gaps between its marks, so its centre is a mean and needn't be a level. Weight in a distant band can pull a mark far out, and the centre too.", "The shares of the highest filled and the lowest empty state are means over any states that are degenerate with them. Those within 0.3 eV can differ, since a flatter band nearby can outweigh that state.", "The rest of the states lies in shells that aren't named, such as most elements' outer s, or in no orbital, as between the atoms. Most metals' empty p shells aren't projected on, so their neighbours' counts and shares take in part of that weight.", "The remaining notes are on the crystal's structure and ground state.", "The gap in r²SCAN+rVV10 is typically 20 to 30% too narrow, by our tests."], "caution": "The crystal's structure or ground state is in some doubt; see the notes after the results.", "structure": {"cell": {"a": 16.507, "b": 10.045, "c": 7.726, "beta": 108.61}, "sites": [["N", "4e", 0, 0.2083, 0.25], ["H", "4e", 0, 0.5928, 0.25], ["H", "8f", 0.0896, 0.2171, 0.1151], ["H", "8f", 0.0954, 0.4641, 0.1147], ["H", "8f", 0.189, 0.3706, 0.7092], ["H", "8f", 0.2063, 0.0168, 0.4168], ["Cd", "4e", 0, 0.9804, 0.25], ["C", "4e", 0, 0.4847, 0.25], ["C", "8f", 0.0504, 0.2761, 0.1752], ["C", "8f", 0.0531, 0.4139, 0.1754], ["C", "8f", 0.1239, 0.125, 0.631], ["C", "8f", 0.1911, 0.1882, 0.5679], ["C", "8f", 0.2159, 0.3193, 0.6169], ["C", "8f", 0.2259, 0.1188, 0.4519], ["O", "8f", 0.0943, 0.012, 0.565], ["O", "8f", 0.0973, 0.1841, 0.746]], "relaxed_in": "r²SCAN+rVV10", "starting_structure": "a measured one from the Crystallography Open Database"}, "values": {"filled_shells": {"N 2p": {"electrons_per_atom": 3.7, "centre_eV": -3.91, "lower_mark_eV": -9.4, "upper_mark_eV": -0.8}, "H 1s": {"electrons_per_atom": 0.7, "centre_eV": -5.32, "lower_mark_eV": -9.4, "upper_mark_eV": -2.5}, "Cd 4d": {"electrons_per_atom": 10.0, "centre_eV": -5.89, "lower_mark_eV": -6.7, "upper_mark_eV": -4.3}, "C 2p": {"electrons_per_atom": 2.7, "centre_eV": -4.38, "lower_mark_eV": -9.2, "upper_mark_eV": -0.6}, "O 2p": {"electrons_per_atom": 4.8, "centre_eV": -2.64, "lower_mark_eV": -6.6, "upper_mark_eV": -0.2}}, "shares_within_0.3_eV_of_the_valence_band_top_percent": {"O 2p": 81, "C 2p": 8, "Cd 4d": 4, "N 2p": 4, "H 1s": 1, "the rest": 3}, "shares_within_0.3_eV_of_the_conduction_band_bottom_percent": {"C 2p": 74, "O 2p": 20, "N 2p": 1, "the rest": 5}, "shares_of_the_highest_filled_state_percent": {"O 2p": 75, "N 2p": 10, "C 2p": 5, "Cd 4d": 5, "H 1s": 1, "the rest": 4}, "shares_of_the_lowest_empty_state_percent": {"C 2p": 75, "O 2p": 20, "the rest": 5}}, "ground_state": {"method": "r²SCAN+rVV10", "program": "our DFT code", "energy_above_hull_meV_per_atom": 181, "magnetic_order": "none"}, "notes_on_the_results": {"notes": ["The remaining notes are on the crystal's structure and ground state.", "Its volume ends 6% smaller than in the measured structure from which it began."]}, "run_times": {"this_property": ["Our DFT code, r²SCAN+rVV10 single point with density of states (56 atoms, 36 k-points, 392-point k-mesh for the density of states): 95 s on 16 vCPUs (AMD EPYC)."]}}